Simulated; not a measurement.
{"formula": "Ti4CoNi3", "space_group": "Pmma", "property": "magnetocrystalline anisotropy and orbital moments", "method": {"name": "r²SCAN with spin–orbit coupling, in the projected form, by second variation, summed by tetrahedra, without the spins' canting", "program": "dft", "known_error": "On 20 ferromagnetic metals in our tests, given their measured structures and orders, it had the measured easy direction for 16 and the anisotropy constant within a factor of two for 10, but another order can reverse its sign. r²SCAN has no unique form for spins that can tilt. On 60 random magnets with small cells, in the DFT code but with smearing, older PAW data and coarser k-meshes, the spin–orbit part in its multicollinear form, which we trust less, differed from the projected form's by a median of 21%, and had the other sign for 6."}, "notes": ["The anisotropy is for 0 K, and includes the dipolar energy. We haven't tested the orbital moments against measurements.", "An element's sites are numbered as they come in the structure.", "The remaining notes are on the crystal's structure and ground state.", "r²SCAN puts the magnetic metals Cr, Fe and Co too low in energy beside many of their compounds, so one that has been made can seem unstable, most of all where that element is among its competing phases.", "r²SCAN can give a metal moments that are too large, or that the real one lacks, and can choose the wrong order."], "values": {"anisotropy_constant_MJ_per_m3": 0.025, "anisotropy_energy_meV_per_magnetic_atom": 0.017, "easy_axis": "a", "hard_axis": "b", "direction_is_clear_of_the_k_point_error": true, "spin_magnetisation_T": 0.15, "orbital_moments_μB": {"spins along a": {"Ti1": -0.01, "Ti2": 0.002, "Co": 0.048, "Ni1": 0.011, "Ni2": 0.027}, "spins along c": {"Ti1": 0.001, "Ti2": -0.01, "Co": 0.048, "Ni1": 0.011, "Ni2": 0.027}}}, "structure": {"cell": {"a": 8.475, "b": 5.89, "c": 4.291}, "sites": [["Ti", "4g", 0, 0.2488, 0], ["Ti", "4k", 0.25, 0.2482, 0.4733], ["Co", "2c", 0, 0, 0.5], ["Ni", "2d", 0, 0.5, 0.5], ["Ni", "2e", 0.25, 0, 0.9554], ["Ni", "2f", 0.25, 0.5, 0.948]], "relaxed_in": "r²SCAN", "starting_structure": "a calculated one from the Alexandria database"}, "ground_state": {"method": "r²SCAN", "program": "dft", "energy_above_hull_meV_per_atom": 59, "magnetic_order": "ferrimagnetic"}, "notes_on_the_results": {"notes": ["Spin–orbit coupling is added to the collinear state by second variation. In r²SCAN the spin moments within atomic spheres are Ti1 0.36, Ti2 0.36, Co −1.48, Ni1 0.21, Ni2 0.52, Ni3 0.09 μB. The magnetic atoms are taken to be those of Co.", "The easiest direction is a. Spins along c cost 0.0166 meV per magnetic atom more, and along b, the hardest, 0.0214. The barrier between the first two is K = 0.0249 MJ/m³, to within about 0.0076 from the k-points and how they are summed.", "In meV per magnetic atom, the energy along c less that along a is made of +0.0117 from spin–orbit coupling in second variation with smearing, +0.0057 from removing the smearing and −0.0008 from the dipolar fields between the atoms (without a sample's shape). Half the change in each element's spin–orbit energy is Ti +0.0028, Co −0.0015, Ni +0.0103. That splits what two elements cause together equally between them, and would add up to the first part if second order were exact.", "Orbital moments are means over a site's atoms, projected on orthogonalised (Löwdin) atomic orbitals, in second variation, and positive where parallel to the atom's spin.", "The anisotropy field 2|K|/M would be 0.42 T and the hardness 1.19, but no field, magnetic hardness or energy product is given as a value where μ₀M is under 0.2 T.", "The dipolar part is summed over the spin density of the run without spin–orbit coupling. It leaves out each atom's field on itself, taking an atom to be all the points that lie nearest to it. With touching spheres as the atoms, it would be −0.0006 meV per magnetic atom, in place of −0.0008.", "In its projected form, r²SCAN sees the spin density only along the direction that is being tested, so a tilt of the spins away from that direction has no exchange field. Symmetry lets the spins cant when they lie along some of these directions. The projected form leaves out the energy of that canting, which can exceed the whole anisotropy, and reverse its sign.", "The finest k-mesh has 1,728 points. The directions' energies are summed on it by tetrahedra, which have no smearing but converge more slowly with the k-mesh. The density, the spin and orbital moments and the elements' shares have a Gaussian smearing of 0.1 eV. The PAW data and the cutoff, of 561 eV, are the defaults of the DFT code."]}, "run_times": {"this_property": ["r²SCAN single point (16 atoms, 216 k-points, spin-polarised): 42 s on 8 vCPUs (Intel Xeon).", "NumPy and SciPy, dipolar sum over the spin density: 5 s on 8 vCPUs (Intel Xeon).", "r²SCAN single point with force-theorem magnetic anisotropy, continued from the converged state (16 atoms, 216 k-points, 1,728-point k-mesh for the non-self-consistent bands, spin-polarised): 6.7 min on 8 vCPUs (Intel Xeon).", "Together these used 60 vCPU-minutes."]}}